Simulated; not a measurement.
{"material": "amorphous SiO₂/largely crystalline HfO₂ with an oxide layer of 75% Tc and 25% Zr", "family": "dipole layers between amorphous silica and largely crystalline hafnia", "design": {"dopant": "Tc", "codopant": "Zr", "share": 25}, "added_cations_1e14_per_cm2": {"Tc": 5.44, "Zr": 1.81}, "method": "Learned potentials made this structure. NEP89 quenched the two films, and PET-MAD relaxed them, and then, with every mass set to 25 u, melted the middle of the stack at 5000 K, held it at 3200 K for 4.5 ps, cooled it to 1400 K in 9 ps and then to 100 K, and relaxed it. r²SCAN at 500 eV (PAW, Γ point, dipole correction) then relaxed it for up to 12 steps, towards 0.12 eV/Å. Atoms tagged 0 stayed where the potentials put them, and those tagged 2 moved as one body. The undoped stacks' and crystalline oxides' values were calculated beforehand in the DFT code, with the same PAW files. A threshold shift is the vacuum step of a blank, which is the same stack with a layer of HfO₂, less this stack's. In trials with Tc alone, no chain of bonds joined the silica to the hafnia in 8 of 11 cells. The shift of such a cell is that of two separate faces with the oxide between them, and not of a bonded gate stack.", "check_against_measurements": "This method missed its check: for six elements, differences between mean shifts were 0.32 V off, where 0.25 was allowed and predicting no change gives 0.44. That supports a large change's direction, and not its size. The other quantities are unchecked. No measured shift was compared for Tc. No measured shift was compared for Zr.", "limits": "There is no silicon channel, gate metal or fixed charge, and the layer was put at the interface by hand. The potentials have no explicit long-range electrostatics. PET-MAD's energies favour large dipoles more than r²SCAN's do, so it probably exaggerates differences between layers. The slab's free faces can set its gap. The melt's height is fixed by an assumed volume for each oxide, which the added thickness mostly repeats.", "note": "This is one small glass. Its step scatters from glass to glass by 0.6 to 1.2 V, depending on the layer, so only the mean of many is a prediction. A state's shares are as the DFT code divides it among the atoms, and another division would give other shares.", "zero_of_the_shifts": "The blank only adds HfO₂ to HfO₂, which should shift nothing, yet its vacuum step lies 0.26 ± 0.05 V from that of the stack with no layer, for an unknown cause. So the zero of these shifts is unsure by about that much, and those from the blank were mostly more negative than the measured ones. This layer's mean shift is negative from the blank and positive from the stack with no layer, so the calculation doesn't show which way it moves a threshold.", "r2SCAN": {"vacuum_step_hafnia_less_silica_eV": 0.141, "slab_gap_eV": 0.361, "highest_filled_state_shares": {"O": 0.95, "Si": 0.0, "Hf": 0.05, "Tc": 0.0, "Zr": 0.0}, "lowest_empty_state_shares": {"O": 0.47, "Si": 0.02, "Hf": 0.0, "Tc": 0.51, "Zr": 0.0}, "threshold_shift_V": -1.092, "largest_force_left_eV_per_angstrom": 0.264, "dopants": {"Tc": {"effective_coordination_number": 4.0, "oxygen_bond_angstrom": 1.728, "share_of_its_oxygens_on_Si": 0.15, "share_of_its_oxygens_on_Hf": 0.31}, "Zr": {"effective_coordination_number": 4.18, "oxygen_bond_angstrom": 2.017, "share_of_its_oxygens_on_Si": 0.22, "share_of_its_oxygens_on_Hf": 0.44}}, "Si_O_Si_bridges": 43, "oxygens_on_one_Si": 10, "O_O_bonds": 0}, "structure_from_the_learned_potentials": {"cell_angstrom": [10.5, 10.5, 32.0], "elements": "O O O O Si O O Si O O O Si O O Si O O Si O O O O O O O O O O Si O Si O Si O O Si O Si O O O O Si O Si O O Si O O Si Si Si O O Si O O O O O Si Si O Si Si O Si Si Si O O O O O O O O O O Hf Hf Hf Hf Hf O Hf O O Hf Hf O O O O O O O O Hf O O O Hf Hf O Hf O O Hf Hf O Hf O O Hf O O O O O O Hf O O Hf Hf Hf O O Hf Hf Hf O Hf O O O O O O O O O O O O O O O O O O O Tc O O O O O O Tc O Zr Zr O Tc O O Tc O O O Tc O O Tc", "tags": "010000101011000010001100101101100111011101101010101010001111111000110110212121212221211122121222221122121221111222212111122112112111222211111221111111111111111111111111111111111", "positions_angstrom": [[1.927, 1.31, 7.864], [3.859, 5.957, 11.404], [3.949, 4.829, 6.093], [0.362, 1.265, 5.743], [1.901, 1.433, 6.231], [4.692, 8.739, 5.608], [4.474, 9.411, 16.902], [2.369, 4.428, 6.223], [1.35, 1.887, 12.187], [0.579, 6.617, 7.666], [3.799, 8.549, 11.747], [6.137, 4.094, 21.657], [9.398, 4.539, 7.444], [5.057, 4.369, 8.293], [8.849, 8.543, 6.288], [2.846, 0.21, 5.716], [1.804, 9.963, 12.53], [0.757, 1.27, 8.98], [10.086, 7.746, 5.567], [2.122, 8.178, 6.088], [9.686, 0.339, 12.09], [6.203, 6.911, 12.474], [7.41, 8.107, 5.655], [7.438, 3.297, 8.669], [5.434, 2.136, 9.939], [5.612, 6.641, 6.902], [4.718, 7.758, 9.507], [2.181, 7.252, 10.072], [5.364, 5.053, 6.862], [0.296, 6.741, 11.99], [4.475, 4.501, 11.627], [6.166, 9.104, 7.727], [8.04, 3.655, 7.192], [1.175, 4.424, 12.031], [0.144, 5.443, 9.764], [8.814, 8.37, 9.456], [9.86, 1.13, 8.176], [0.77, 0.439, 11.758], [3.319, 3.434, 11.126], [0.958, 2.718, 9.816], [2.357, 2.89, 5.669], [8.37, 9.85, 9.964], [7.635, 7.377, 11.938], [6.804, 4.389, 6.381], [1.721, 3.127, 11.22], [1.598, 4.3, 7.678], [4.299, 0.661, 12.022], [5.981, 8.136, 6.419], [7.009, 0.804, 11.688], [1.528, 5.65, 5.468], [5.542, 0.898, 10.969], [9.491, 1.085, 6.588], [5.984, 3.559, 9.38], [8.904, 10.156, 6.137], [3.611, 9.394, 7.914], [0.962, 7.053, 6.149], [4.986, 4.305, 13.141], [10.331, 8.162, 9.932], [7.912, 7.291, 10.319], [0.954, 0.181, 10.149], [5.866, 4.442, 10.732], [8.263, 10.261, 11.544], [3.68, 7.359, 10.675], [8.875, 8.168, 7.862], [4.966, 9.235, 8.806], [0.256, 5.11, 8.182], [3.864, 9.565, 14.098], [0.664, 6.883, 10.409], [3.306, 9.262, 6.315], [3.432, 9.862, 12.547], [5.404, 10.182, 9.956], [8.444, 2.309, 6.368], [2.531, 6.569, 26.47], [2.359, 6.754, 15.377], [2.527, 1.32, 26.473], [8.211, 6.521, 20.108], [6.028, 9.009, 26.529], [9.683, 5.764, 22.87], [4.276, 1.359, 24.519], [5.739, 0.635, 18.432], [9.529, 5.198, 24.999], [4.279, 2.612, 26.103], [0.78, 7.861, 26.1], [0.887, 0.833, 22.273], [7.778, 7.862, 26.1], [2.607, 0.092, 22.986], [1.857, 4.06, 21.293], [9.447, 0.254, 22.951], [7.778, 1.362, 24.518], [0.779, 2.611, 26.101], [0.469, 7.456, 22.57], [2.529, 9.01, 26.532], [0.671, 9.384, 21.577], [0.78, 4.083, 24.712], [0.775, 1.36, 24.517], [2.529, 3.761, 26.53], [9.527, 6.566, 26.471], [7.776, 6.611, 24.516], [4.286, 10.498, 20.695], [7.538, 9.645, 21.993], [6.027, 6.568, 26.47], [9.529, 3.757, 26.524], [6.192, 6.126, 15.441], [2.531, 10.448, 25.004], [0.933, 8.826, 19.712], [6.028, 1.319, 26.473], [6.028, 5.198, 25.0], [10.401, 2.605, 22.096], [9.016, 8.169, 22.301], [7.839, 6.477, 22.249], [4.276, 1.107, 22.31], [7.778, 9.335, 24.713], [6.029, 10.448, 25.003], [9.529, 9.006, 26.524], [6.029, 3.76, 26.527], [8.513, 2.204, 22.516], [4.276, 6.609, 24.514], [6.481, 1.173, 15.783], [5.317, 2.792, 22.016], [7.812, 1.085, 21.197], [7.816, 9.641, 17.268], [4.278, 4.082, 24.713], [4.278, 7.86, 26.101], [9.839, 8.149, 18.727], [8.089, 6.847, 16.958], [7.779, 2.612, 26.101], [7.758, 8.114, 18.707], [3.912, 6.616, 22.302], [4.279, 9.333, 24.714], [3.361, 5.282, 20.621], [9.964, 5.883, 19.268], [4.794, 5.932, 19.241], [9.53, 10.448, 25.001], [0.782, 9.334, 24.714], [2.529, 5.197, 25.0], [7.778, 4.084, 24.712], [2.455, 5.157, 22.898], [7.743, 4.01, 21.899], [5.833, 5.351, 22.73], [2.471, 7.799, 22.641], [2.296, 3.21, 19.183], [9.529, 1.316, 26.473], [0.778, 6.609, 24.516], [3.045, 0.79, 18.127], [1.824, 9.771, 16.086], [0.715, 6.965, 20.586], [5.822, 7.511, 18.413], [3.509, 5.633, 17.671], [9.175, 3.838, 12.504], [4.539, 7.487, 20.545], [2.709, 8.689, 18.946], [0.706, 5.969, 17.554], [0.877, 0.631, 19.834], [2.039, 4.084, 15.902], [2.134, 5.61, 16.584], [3.579, 1.324, 15.657], [7.884, 4.312, 15.265], [6.481, 7.918, 22.372], [0.704, 1.91, 17.316], [0.237, 4.42, 20.192], [7.981, 8.9, 12.385], [7.049, 0.739, 17.313], [6.104, 4.737, 17.598], [4.626, 9.21, 19.306], [6.554, 5.384, 13.77], [7.001, 9.281, 20.069], [3.424, 10.161, 15.757], [8.76, 4.644, 17.869], [2.489, 2.226, 21.712], [7.511, 5.203, 16.742], [5.944, 4.676, 20.176], [8.155, 1.897, 17.819], [0.003, 5.234, 14.457], [10.167, 5.167, 12.829], [8.468, 6.229, 12.827], [5.981, 0.08, 22.937], [1.704, 1.687, 18.636]]}, "structure_after_r2SCAN": {"cell_angstrom": [10.5, 10.5, 32.0], "elements": "O O O O Si O O Si O O O Si O O Si O O Si O O O O O O O O O O Si O Si O Si O O Si O Si O O O O Si O Si O O Si O O Si Si Si O O Si O O O O O Si Si O Si Si O Si Si Si O O O O O O O O O O Hf Hf Hf Hf Hf O Hf O O Hf Hf O O O O O O O O Hf O O O Hf Hf O Hf O O Hf Hf O Hf O O Hf O O O O O O Hf O O Hf Hf Hf O O Hf Hf Hf O Hf O O O O O O O O O O O O O O O O O O O Tc O O O O O O Tc O Zr Zr O Tc O O Tc O O O Tc O O Tc", "tags": "010000101011000010001100101101100111011101101010101010001111111000110110212121212221211122121222221122121221111222212111122112112111222211111221111111111111111111111111111111111", "positions_angstrom": [[1.927, 1.31, 7.864], [3.841, 5.953, 11.378], [3.949, 4.829, 6.093], [0.362, 1.265, 5.743], [1.901, 1.433, 6.231], [4.692, 8.739, 5.608], [3.919, 10.403, 16.931], [2.369, 4.428, 6.223], [1.363, 1.844, 12.176], [0.579, 6.617, 7.666], [3.824, 8.538, 11.854], [5.78, 5.412, 21.852], [9.398, 4.539, 7.444], [5.057, 4.369, 8.293], [8.849, 8.543, 6.288], [2.846, 0.21, 5.716], [1.753, 9.902, 12.468], [0.757, 1.27, 8.98], [10.086, 7.746, 5.567], [2.122, 8.178, 6.088], [9.657, 0.371, 12.047], [6.122, 7.047, 12.403], [7.41, 8.107, 5.655], [7.438, 3.297, 8.669], [5.418, 2.138, 9.921], [5.612, 6.641, 6.902], [4.688, 7.785, 9.54], [2.154, 7.317, 10.157], [5.364, 5.053, 6.862], [0.241, 6.689, 12.017], [4.478, 4.517, 11.656], [6.166, 9.104, 7.727], [8.04, 3.655, 7.192], [1.087, 4.371, 12.051], [0.155, 5.452, 9.764], [8.787, 8.382, 9.449], [9.86, 1.13, 8.176], [0.745, 0.417, 11.73], [3.306, 3.448, 11.174], [0.964, 2.709, 9.82], [2.357, 2.89, 5.669], [8.344, 9.868, 9.934], [7.588, 7.384, 11.88], [6.804, 4.389, 6.381], [1.718, 3.108, 11.237], [1.598, 4.3, 7.678], [4.24, 0.662, 11.956], [5.981, 8.136, 6.419], [6.975, 0.797, 11.688], [1.528, 5.65, 5.468], [5.514, 0.902, 10.955], [9.491, 1.085, 6.588], [5.981, 3.562, 9.386], [8.904, 10.156, 6.137], [3.611, 9.394, 7.914], [0.962, 7.053, 6.149], [4.972, 4.398, 13.178], [10.289, 8.156, 9.966], [7.856, 7.295, 10.261], [0.942, 0.163, 10.123], [5.853, 4.429, 10.743], [8.239, 10.271, 11.519], [3.673, 7.392, 10.732], [8.875, 8.168, 7.862], [4.966, 9.235, 8.806], [0.256, 5.11, 8.182], [3.726, 9.831, 14.164], [0.642, 6.892, 10.444], [3.306, 9.262, 6.315], [3.386, 9.887, 12.566], [5.424, 10.188, 9.936], [8.444, 2.309, 6.368], [2.182, 7.873, 26.651], [1.661, 7.807, 15.392], [2.178, 2.624, 26.654], [7.874, 7.866, 20.306], [5.68, 10.313, 26.71], [9.358, 7.077, 23.022], [3.927, 2.663, 24.7], [5.174, 1.649, 18.402], [9.181, 6.502, 25.18], [3.93, 3.916, 26.284], [0.431, 9.165, 26.282], [0.566, 2.134, 22.546], [7.429, 9.166, 26.281], [2.296, 1.367, 23.175], [1.481, 5.244, 21.426], [9.093, 1.575, 23.133], [7.429, 2.666, 24.699], [0.43, 3.915, 26.282], [0.111, 8.757, 22.727], [2.181, 10.314, 26.713], [0.34, 10.829, 21.592], [0.432, 5.387, 24.894], [0.426, 2.664, 24.698], [2.18, 5.064, 26.711], [9.179, 7.87, 26.652], [7.427, 7.915, 24.697], [3.998, 11.777, 20.839], [7.259, 11.0, 22.202], [5.678, 7.872, 26.652], [9.18, 5.061, 26.705], [5.571, 6.784, 15.314], [2.182, 11.752, 25.185], [0.458, 10.17, 19.752], [5.68, 2.623, 26.654], [5.68, 6.502, 25.181], [10.104, 3.898, 22.232], [8.718, 9.503, 22.517], [7.493, 7.809, 22.439], [3.956, 2.381, 22.476], [7.43, 10.638, 24.894], [5.68, 11.752, 25.184], [9.181, 10.31, 26.705], [5.681, 5.064, 26.708], [8.199, 3.561, 22.738], [3.928, 7.913, 24.695], [6.293, 2.522, 15.972], [4.918, 4.128, 22.189], [7.399, 2.485, 21.466], [7.589, 11.025, 17.485], [3.93, 5.386, 24.894], [3.93, 9.164, 26.282], [9.482, 9.246, 18.683], [7.279, 8.207, 16.76], [7.43, 3.916, 26.282], [7.402, 9.397, 18.89], [3.49, 7.848, 22.473], [3.93, 10.636, 24.895], [2.952, 6.479, 20.683], [9.608, 7.174, 19.464], [4.4, 7.196, 19.414], [9.182, 11.752, 25.182], [0.434, 10.638, 24.895], [2.18, 6.501, 25.182], [7.43, 5.388, 24.893], [2.095, 6.392, 23.031], [7.384, 5.338, 22.112], [5.463, 6.681, 22.911], [2.1, 9.078, 22.817], [1.758, 4.291, 19.267], [9.18, 2.62, 26.654], [0.429, 7.913, 24.697], [2.373, 2.238, 17.514], [1.444, 10.792, 15.644], [0.313, 8.334, 20.721], [5.461, 8.868, 18.68], [3.106, 7.293, 17.761], [9.072, 3.792, 12.236], [4.064, 8.743, 20.708], [2.25, 10.086, 19.054], [0.32, 6.876, 17.678], [0.286, 1.79, 19.315], [2.065, 5.222, 16.191], [1.782, 6.789, 16.728], [3.53, 1.983, 15.058], [7.641, 5.427, 15.555], [6.185, 9.27, 22.458], [-0.012, 3.594, 17.192], [-0.121, 5.721, 20.375], [8.009, 8.89, 12.335], [6.643, 2.013, 17.545], [5.585, 6.123, 17.788], [4.143, 10.448, 19.474], [6.276, 5.739, 13.943], [6.991, 10.666, 20.23], [3.113, 10.929, 15.521], [8.226, 6.205, 18.055], [2.13, 3.416, 21.818], [6.981, 6.516, 16.845], [5.611, 6.029, 20.378], [7.461, 3.265, 18.3], [-0.274, 4.993, 14.365], [10.009, 5.091, 12.728], [8.366, 6.207, 12.76], [5.627, 1.367, 23.118], [1.095, 3.008, 18.314]]}, "run_times": ["melt and quench of 2 cells with the learned potential PET-MAD, 64 runs (177 atoms): 2,389 to 5,946 s each on 4 vCPUs (AMD EPYC, Intel Xeon).", "r²SCAN relaxation, 128 runs (177 atoms): 175 to 1,146 s each on 16 vCPUs (AMD EPYC, Intel Xeon).", "HSE06 single point, 2 runs (177 atoms): 829 to 1,433 s each on 16 vCPUs (AMD EPYC, Intel Xeon)."]}